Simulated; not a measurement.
{"step": "Zr(CH3O)(MeCp)(CH3)* → Zr(MeCp)(CH3)* + CH3O*", "abbreviations": {"MeCp": "methylcyclopentadienyl, C6H7"}, "face": "D0₂₃-ZrAl₃(110)", "about": "Part of a network of reactions for the thermal atomic layer deposition of ZrAl3 on itself. The slab was cut from the crystal at rev-vdW-DF2's lattice (a = 4.007, c = 17.296 Å), and is 8.6 Å thick, with its lowest 57% of atoms held and Al outermost. In rev-vdW-DF2 it had the lowest surface energy of 26 endings of 5 low-index faces that aren't polar, each in its smallest cell, at chemical potentials midway between those of the film's equilibria with its two neighbouring solids. In rev-vdW-DF2's tests of this slab with Cl, CO and an adatom, a finer k-mesh than the energies' moved an energy of adsorption by up to 0.03 eV (1.9%), a wider cell (where the site was the same) by 0.01 eV (0.7%), and more held layers by 0.05 eV (3.6%), where the percentages are of those energies' mean size. The film is taken to be this form of the crystal, though it may grow in another, or be amorphous.", "method": "Plane-wave PAW DFT in our DFT code. rev-vdW-DF2 made the structures and vibrations, from starts that learned potentials proposed, and r²SCAN+rVV10, optB88-vdW and RPBE are single points on those structures. optB88-vdW is close kin to rev-vdW-DF2, so their agreement shows little, and RPBE has no dispersion, so it binds large fragments too weakly. A star marks what is adsorbed. Each fragment is alone in its cell on a clean face, where a film that grows is crowded and rough. Energies are electronic, with no zero-point energy unless they say so. The slab is Al110Zr30, with its lowest 80 atoms held, in a cell of 2.45 nm² by 27.5 Å, with a dipole correction. Its k-mesh is 2×2 shifted for structures and 2×2 shifted for energies, which are extrapolated from a Gaussian smearing of 0.2 eV. Each energy had a search for lower electronic states. rev-vdW-DF2's also tested for a magnet, and the other methods have spin only where it found one. Wavenumbers are with the slab held still, so by the reduced mass the stretch of a bond to one of its atoms is too low, by up to about half where that atom is much the lighter. Reactants and products are each at their lowest found, and apart, from runs that aren't among those timed here. Atoms count as bonded within 1.22 times the sum of their covalent radii plus 0.1 Å, and hollows of different stacking aren't told apart.", "search": "The learned potential PET-MAD began 18 scans and 40 guesses with the bonds half made, and refined the lowest, which it also tried at 24 other places. Another learned potential climbed from 32 copies of the lowest tops. DFT tried 4 of the lowest paths, and a lower one may exist. Moves between sites and conformers are taken to be faster than the step. One calculator jumped between all these structures, which is the likely cause of any warning on its trajectory's energy.", "known_errors": ["Against 15 barriers of small molecules on Ru, Rh, Ir and NiAl, derived from measurements (three are those of functionals that match molecular beams, one of them RPBE), the mean absolute error was 0.41 eV (46% of the mean size) in rev-vdW-DF2, 0.50 (55%) in r²SCAN+rVV10, 0.35 (39%) in optB88-vdW and 0.16 (18%) in RPBE. On average rev-vdW-DF2 put the 7 from the gas 0.56 eV (77%) too low, the 5 splittings on the surface 0.29 eV (31%) too low and the 3 recombinations 0.28 eV (22%) too high. In rev-vdW-DF2, 29 differences between them of over 0.2 eV (0.87 on average) were 58% off, and 86% had the right sign. So rev-vdW-DF2 missed our pass mark (0.2 eV and 25%, with differences under 50% off and 85% right in sign). RPBE met it. Trends between faces are barely tested. No measured case had a halogen, a precursor or a large ligand, or was on Mo or a silicide.", "In all 26 whole reactions that were checked against tabulated enthalpies (of metal halides, carbonyls and RuO₄), all four methods put the way from the gaseous precursor to the film too far uphill, by a mean 1.6 to 1.9 eV a molecule (47% to 57% of the mean size). Their spread doesn't show this error, and how it's shared among the steps is unknown.", "A random 162 steps were searched again on PET-MAD alone, about three times as hard and from another seed. In rev-vdW-DF2 its top was over 0.1 eV lower (about 14% of a typical barrier) in 24, and that much higher in 11. Only 10 of the lower ones were converged saddles that lead to the products, and those were at most 0.5 eV lower.", "As a test of the program alone, VASP made r²SCAN+rVV10 single points on the same structures for 1099 steps of smaller fragments without spin. Its barriers differed from our DFT code's by a mean 0.004 eV (0.6% of their mean size), and by at most 0.03."], "outcome": "The top is a saddle that was converged on DFT's forces, with a negative curvature along its mode. DFT relaxations from its two sides gave the structures before and after it. Those could stop at 0.05 eV/Å, so either may be a shelf and no true minimum.", "top_above_the_reactants_eV": {"rev-vdW-DF2": 0.74, "r²SCAN+rVV10": 0.87, "optB88-vdW": 0.76, "RPBE": 0.66, "range": "0.21 eV, 28% of their mean size (0.13 eV without RPBE)"}, "reaction_energy_eV": {"rev-vdW-DF2": -0.27, "r²SCAN+rVV10": -0.28, "optB88-vdW": -0.23, "RPBE": -0.42, "range": "0.19 eV, 63% of their mean size (0.05 eV without RPBE)", "signs": "agree"}, "rates": {"about": "By transition-state theory, at kT/h over the highest in free energy of the top and the two sides, with no tunnelling, diffusion or count of equivalent paths. Where two fragments meet, a constant is per site, and is to be multiplied by both coverages. The adsorbate's atoms vibrate harmonically on a rigid slab, with imaginary modes and those under 50 cm⁻¹ raised to that, which understates the entropy of what is loosely bound.", "°C": [200, 300, 400], "forward": {"rev-vdW-DF2_zero_point_change_to_the_top_eV": -0.04, "rev-vdW-DF2_prefactor_over_the_top_at_300_°C_per_s": "9.7e+12", "log10_rate_constant_per_s": {"rev-vdW-DF2": [5.4, 6.8, 7.7], "r²SCAN+rVV10": [4.0, 5.6, 6.7], "optB88-vdW": [5.3, 6.6, 7.6], "RPBE": [6.3, 7.5, 8.4], "range": [2.3, 1.9, 1.7], "range_without_RPBE": [1.4, 1.2, 1.0]}}, "backward": {"rev-vdW-DF2_zero_point_change_to_the_top_eV": -0.02, "rev-vdW-DF2_prefactor_over_the_top_at_300_°C_per_s": "5.3e+12", "log10_rate_constant_per_s": {"rev-vdW-DF2": [2.1, 4.0, 5.3], "r²SCAN+rVV10": [0.7, 2.8, 4.3], "optB88-vdW": [2.4, 4.3, 5.5], "RPBE": [1.5, 3.5, 4.9], "range": [1.7, 1.5, 1.2], "range_without_RPBE": [1.7, 1.5, 1.2]}}}, "in_rev-vdW-DF2": {"apart": {"Zr(CH3O)(MeCp)(CH3)*": "Zr to 5 Al; C to 1 Al; O to 1 Al", "Zr(MeCp)(CH3)*": "Zr to 5 Al; C to 1 Al", "CH3O*": "O to 2 Al"}, "along_the_path": {"before": {"eV_against_the_top_on_the_structures_mesh": -0.71, "parting_Zr1–O23_Å": 2.19, "bonded": "Zr to 5 Al; C to 1 Al; O to 1 Al"}, "top": {"eV_against_the_top_on_the_structures_mesh": 0.0, "parting_Zr1–O23_Å": 3.2, "bonded": "Zr to 5 Al; C to 1 Al; O to 1 Al"}, "after": {"eV_against_the_top_on_the_structures_mesh": -0.37, "parting_Zr1–O23_Å": 3.96, "bonded": "Zr to 5 Al; C to 1 Al; O to 2 Al"}}, "at_the_top": {"bonds_to_the_slab_Å": {"Zr1–Al(s)": [2.85, 2.88, 2.9, 3.07, 3.12], "C2–Al(s)": [2.15], "O23–Al(s)": [1.83]}, "own_bonds_Å": {"Zr1–C2": 2.47, "Zr1–C10": 2.6, "C6–C10": 1.5, "Zr1–C11": 2.52, "C10–C11": 1.43, "Zr1–C13": 2.5, "C11–C13": 1.42, "Zr1–C15": 2.5, "C13–C15": 1.42, "Zr1–C17": 2.55, "C10–C17": 1.42, "C15–C17": 1.43, "C19–O23": 1.43}, "bader_charge_e": -0.78, "bader_charges_e": {"Zr1": 1.38, "C2": -0.74, "C6": 0.02, "C10": -0.13, "C11": -0.17, "C13": -0.14, "C15": -0.17, "C17": -0.16, "C19": 0.47, "O23": -1.36}, "work_function_eV": {"clean": 4.21, "with_it": 3.86}, "largest_move_of_a_slab_atom_Å": 0.28, "wavenumbers_cm-1": "146i 51 60 67 82 92 100 128 143 144 165 171 195 199 242 273 299 314 320 337 354 408 520 585 593 598 626 765 787 823 834 880 917 952 976 1005 1026 1041 1052 1123 1133 1174 1223 1226 1340 1354 1360 1373 1395 1398 1407 1417 1433 1438 1442 1471 2860 2888 2906 2915 2947 2966 2972 3004 3027 3124 3126 3138 3156", "structure_Å": "Zr1 0.00 0.00 1.46; C2 0.69 -2.24 2.23; H3 -0.05 -2.39 3.02; H4 1.57 -1.69 2.62; H5 1.11 -3.25 2.05; C6 0.11 3.51 2.83; H7 1.19 3.59 2.65; H8 -0.11 4.05 3.77; H9 -0.41 4.05 2.03; C10 -0.35 2.09 2.96; C11 0.32 1.08 3.71; H12 1.32 1.16 4.13; C13 -0.57 -0.02 3.88; H14 -0.36 -0.91 4.46; C15 -1.78 0.28 3.19; H16 -2.67 -0.34 3.17; C17 -1.63 1.58 2.63; H18 -2.40 2.10 2.06; C19 3.69 1.34 2.47; H20 3.77 0.77 3.41; H21 4.70 1.70 2.19; H22 3.05 2.23 2.64; O23 3.16 0.50 1.44; Al(s) 0.10 -0.09 -1.42; Al(s) 0.24 -2.58 0.16; Al(s) -2.24 -1.11 0.09; Al(s) 2.45 1.12 -0.13; Al(s) 0.07 2.51 -0.30"}}, "notes": ["Whatever has over nine atoms other than H is in a wider cell than the rest. Each energy is taken against its own cell's clean slab."], "run_times": ["a search for a fragment's poses with the learned potential PET-MAD (163 atoms): 1,996 s on 16 vCPUs (AMD EPYC).", "a search for a step's saddles with the learned potential PET-MAD (163 atoms): 1,906 s on 16 vCPUs (AMD EPYC).", "rev-vdW-DF2 search for a saddle and its ends in our DFT code, with the learned potential PET-MAD choosing the steps, 2 runs (163 atoms): 925 to 7,644 s each on 16 vCPUs (AMD EPYC, Intel Xeon).", "rev-vdW-DF2 relaxation of a slab in our DFT code (140 atoms): 65 s on 16 vCPUs (AMD EPYC).", "rev-vdW-DF2 single point on a slab in our DFT code, with a search for lower electronic states, 3 runs (140 to 163 atoms): 54 to 642 s each on 16 vCPUs (AMD EPYC, Intel Xeon).", "r²SCAN+rVV10 single point on a slab in our DFT code, with a search for lower electronic states, 2 runs (140 to 163 atoms): 277 to 318 s each on 16 vCPUs (Intel Xeon).", "optB88-vdW single point on a slab in our DFT code, with a search for lower electronic states, 2 runs (140 to 163 atoms): 87 to 160 s each on 16 vCPUs (Intel Xeon).", "RPBE single point on a slab in our DFT code, with a search for lower electronic states, 2 runs (140 to 163 atoms): 33 to 70 s each on 16 vCPUs (AMD EPYC, Intel Xeon).", "searches for saddles and their ends with a learned potential, and not DFT (163 atoms): 34 s on one shared H100.", "rev-vdW-DF2 force constants of an adsorbate by finite differences in our DFT code, 4 runs (163 atoms): 1,281 to 2,955 s each on 16 vCPUs (AMD EPYC, Intel Xeon)."]}